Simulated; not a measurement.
{"film": "amorphous In–Ga–Zn oxide (In:Ga:Zn = 4:2:3)", "defect": "a doubly ionised oxygen vacancy", "series": "Oxygen vacancies in whole cells of amorphous In–Ga–Zn oxides, from film to film", "method": "Plane-wave PAW DFT in our DFT code, at the one k-point (¼, ¼, ¼) and at the film's own fixed lattice. r²SCAN found the structures, with the middle of a smooth cutoff at 330 eV in the searches and then at 540 eV. HSE06, DD-PBE0 and HISS are single points at those structures, at 510 eV. DD-PBE0 has 1/ε∞ = 0.267 of exact exchange, by the film's calculated ε∞, and HISS is a double range-separated hybrid. An even number of electrons was relaxed without spin, and then tested for a lower magnetic state in r²SCAN, but not in the hybrids. \"HSE06, relaxed\" has each structure converged again in HSE06. The search alone was at the k-point (½, ½, ½). A site is named by the metals about its O in the perfect film. A vacancy's site is the O's place that is left over when all O are matched to those by the least movement. The vacancy was relaxed at every O, and again with each near O halfway into it. Further starts came from a learned potential, which relaxed nine hard shakes at every O, and annealed the 16 lowest sites for 16 ps at up to 900 K. The neutral vacancy was relaxed at every O and about the lowest ionised forms, with metals drawn together, but had no anneal of its own, which may raise the level. A neutral form counts only if it keeps its electrons, though one that gives them to the conduction band may lie lower. A minimum or a hop wasn't kept if its atoms that move over 0.5 Å (16 or more, for a neutral form) form a chain across the cell, and so join their own images. A glass can relax for good when it's disturbed. So at low or limiting minima the defect was undone and the film relaxed, and any gain of over 0.05 eV was added back there, and at each minimum that is nearer to that film than to the first. That test can miss a gain, so a low site may still owe some of its depth to one. It can also find a gain that a form hadn't taken, which puts that form too high. A vacancy's O was put back in its own place and in other holes, 24 of them for the lowest sites. Hops between those minima were then tried in rounds, the likeliest to carry the flow first, by nudged elastic bands, and each saddle was converged and relaxed down both sides. It gets the lesser of their gains, and lies no lower than either. A converged elastic band also joins its own ends, at its top, and a low one that failed to was run longer, with twice the images. A band can step over a narrow saddle or a gain, or pass through a minimum or a hop that spans the cell, and so may join its ends too low. A minimum's chain across the cell was counted from the first film. But once the search had ended, up to two refused minima of charge +2 were tested further, if they lay over 0.05 eV under the lowest and had no chain as counted from a film that had relaxed for good. Each was kept if it stayed that low after more tests for a gain, and also after allowing for its change against plain vacancies in a cell four times as large. A gain that those tests found was also added back at any kept minimum that is nearer to its film than to every earlier one. The long-range barrier is the top of the lowest way that was found from a site to its own periodic image, over the cell's lowest site, without the zero-point energy. The diffusivity D is that of one defect in equilibrium on the whole periodic network, as the mean of three axes. The search aims at the lowest way in any direction, so D is often that of one channel, which repeats from cell to cell. Rates are from harmonic transition-state theory with quantum modes and no thermal expansion, times Skodje and Truhlar's tunnelling factor for a parabolic barrier. A prefactor is one saddle's rate divided by exp(−barrier/kT), so it includes the zero-point energy, which the barrier leaves out. Every method's rate has r²SCAN's prefactor, in which any other mode within 15 cm⁻¹ of zero counts as 15. The modes are the whole cell's, at the search's settings. A site's share of the time includes its vibrations' free energy, and a rate from the lowest site counts only for that site's share. Only the sites and saddles that matter most were converged at 540 eV, and have their own hybrids and modes. The rest keep the search's energies, moved as those moved on average, though a hybrid can reorder them by a few tenths of an eV. A linear fit of ours, of the hybrids' energies to interatomic distances, then picked any further minima of charge +2 that a hybrid might put under the lowest, and up to three of those were converged too. One was passed over if it lay in another relaxed film, or if its own or a neighbour's undoing showed a gain in r²SCAN, or by that fit one of over half its depth in a hybrid. No value is the fit's. It also picked saddles to converge, where their assumed heights made a hybrid's way across seem too low or too high. A step's free energy is never taken as lower than that of either end. Where unconverged minima more than halved D in that way, the weightiest were converged too. A missed hop would make D too low, and a missed deeper site too high. A real film also has rarer and deeper sites than one cell, and other defects that trap, so fewer defects should move more slowly there. A formation energy has the Fermi level at the same method's conduction edge, with the atoms at rest, counts O from ½O₂ and H from ½H₂, and has Kumagai and Oba's correction for a charge's images, as the mean over the cell's converged structures at that charge. The level is the Fermi level at which the lowest forms that were found at the two charges tie, wherever they lie in the cell. It's counted from that edge, so one in the gap is negative. D is the vacancy's, as the net flow of O that it carries, and not a tracer's. D at the edge is for the Fermi level at the conduction edge, if the ionised vacancy freely becomes the cell's lowest neutral one, which is assumed not to move. That one's hops would raise it, and a lower neutral form would lower it. It leaves out the charge +1, and the change in vibrations between those two. In, Ga and Zn count as bonded to O within 2.65, 2.35 and 2.5 Å, and to H within 2.45, 2.2 and 2.25. A bond to O is broken or made if it passes that by 0.15 Å on both sides. Each quantity is over those cells that have it. Without the gains that were added back, r²SCAN's mean barrier in the search would be 1.46 eV and not 1.36.", "film's_making": "The film is modelled by 6 cubic, periodic and stoichiometric cells of 168 atoms, with no surface and no hydrogen of their own. A learned potential cooled each from a melt, at 10 K/ps from 1,900 to 700 K, at no pressure. 2 more of this film's cells were dropped for beginning to crystallise. r²SCAN relaxed the cells to zero pressure, though a cube keeps a shear stress of about 1 GPa, and aged them: it put a vacancy (neutral, and +2) or a proton at each O, or a hydride beside each metal atom, relaxed, undid that and relaxed again, and kept any form that was over 0.04 eV lower with no O–O or metal–metal bond. A wider search can still find lower ones. A sputtered or ALD film isn't made so, and its structure may differ.", "known_errors": {"sites": "In six cells of different compositions, r²SCAN's search for the ionised vacancy went on with more starts at every O, about 65% more hops and a longer anneal at 1,000 K, which lowered the lowest site in two, by 0.05 and 0.15 eV (2 and 10% of the long-range barrier). None of those cells was of lowered density. A minimum that is nearer to several relaxed films than to the first takes the greatest of their gains, which may be too much. At the search's own sites every method takes r²SCAN's gain, which the lowest has in about a third of the cells. Some of a site's depth in a hybrid may be a gain of the film's that r²SCAN lacks. The remaining tests were of defects at single sites in such films. Forms in five compositions were relaxed again in cells eight times as large, in r²SCAN at the lower cutoff and with no new search. Some bare vacancies then gave their electrons to the band, and fell by 0.4 to 1.5 eV (30% of r²SCAN's gap or more), so the small cell can hold forms that a film wouldn't. They were all three neutral ones whose filled level lay within 0.3 eV of the conduction edge, three of 13 from there to 0.7, and seven of nine at +1 within 0.6, but none of 13 deeper forms. With electrons kept at the defect, 39 levels moved by 0.05 eV (root mean square; 4% of that gap), and 81 formation energies by 0.06, but 20 others, in which more than five atoms move over 0.5 Å, by 0.18 (15%). At the same structures, 16 r²SCAN levels differed in VASP by 0.04 eV, and 40 formation energies by 0.07 (root mean squares; 3 and 5% of the gap). From each method's conduction edge, 29 levels lay on average 0.57 eV higher in r²SCAN than in the RPA with G₀W₀'s edge, and 0.40 higher in HSE06 (19 and 14% of G₀W₀'s gap). DD-PBE0's and HISS's differed from the RPA's by 2 and 5% of it (root mean squares), though their gaps are 17% wider.", "diffusion": "An ionised vacancy's change fills much of so small a cell, so one cell's figures are rough. In six cells of different compositions, r²SCAN's search went on with more starts at every O, about 65% more hops and a longer anneal at 1,000 K. That found a lower way across in three, by 0.10 to 0.32 eV, and moved the barrier by 0.13 eV (root mean square; 9%) and D at 300 °C by 0.9 of a decade. In 12 cells the lowest site and the two weightiest saddles were converged again in a cell eight times as large, in r²SCAN at the lower cutoff and with no new search. The heights of 19 saddles moved by 0.27 eV (root mean square; 19% of the mean barrier), and by up to 0.8, while 5 didn't converge. None of those cells was of lowered density. A minimum that is nearer to several relaxed films than to the first takes the greatest of their gains, which may be too much. At the search's own sites every method takes r²SCAN's gain, which the lowest has in about a third of the cells. Some of a site's depth in a hybrid may be a gain of the film's that r²SCAN lacks. The remaining tests were of single hops in such films. At the full cutoff and with opposite finite differences, 12 hops' r²SCAN prefactors moved by 0.08 of a decade (root mean square; 20%), but the harmonic approximation itself wasn't tested. At the same structures, 31 r²SCAN barriers differed in VASP by 0.05 eV (root mean square; 6%). Against the RPA at the same structures, 36 barriers of defects with H were on average 12% lower in r²SCAN, and 7 to 8% in HSE06 and DD-PBE0, while HISS's scattered by 12%. For 24 of bare vacancies, the root mean square difference was 5% in HSE06 and DD-PBE0, 10% in r²SCAN and 14% in HISS."}, "lab_check": {"sites": "We found no measured thermodynamic level or formation energy of this defect in an amorphous film, so those and their trends with composition are unchecked. In crystalline ZnO, each method makes the vacancy deep, with no stable +1 charge, as is observed. Its filled level's depth there was 32% (1.0 eV) less than its absorption peak's energy in HSE06, which misses our bar of 0.8 eV, and 9 to 11% less in DD-PBE0 and HISS. With no bar set, 53 neutral vacancies' filled levels in amorphous InGaZnO₄ were compared with the mean optical depths of states in two sorts of transistor, which were put down to vacancies only by comparison with DFT. On average HSE06's were 17 and 31% too shallow, DD-PBE0's 36 and 13% too deep, and HISS's within 15%. HSE06's gap of amorphous InGaZnO₄ is 21% under measured ones, and DD-PBE0's and HISS's are 8 to 9% over.", "diffusion": "We found no measured barrier or rate that is known to be this defect's, so these values are unchecked. Models of films' anneals and transistors' drift that were built on like calculations have missed their tests against measurements."}, "density_g/cm³": 6.04, "cells": 6, "the level (+2/0) between a cell's lowest forms, from the conduction edge, in eV": {"cells": 6, "mean": {"r²SCAN": 0.45, "HSE06": 0.28, "DD-PBE0": -0.08, "HISS": 0.01, "HSE06, relaxed": 0.25}, "standard_deviation": {"r²SCAN": 0.1, "HSE06": 0.1, "DD-PBE0": 0.1, "HISS": 0.14, "HSE06, relaxed": 0.11}, "least": {"r²SCAN": 0.27, "HSE06": 0.12, "DD-PBE0": -0.24, "HISS": -0.14, "HSE06, relaxed": 0.07}, "most": {"r²SCAN": 0.52, "HSE06": 0.4, "DD-PBE0": 0.06, "HISS": 0.25, "HSE06, relaxed": 0.38}}, "a cell's lowest formation energy at charge +2, with the Fermi level at the conduction edge, in eV": {"cells": 6, "mean": {"r²SCAN": 1.73, "HSE06": 1.84, "DD-PBE0": 2.59, "HISS": 2.77, "HSE06, relaxed": 1.91}, "standard_deviation": {"r²SCAN": 0.13, "HSE06": 0.12, "DD-PBE0": 0.12, "HISS": 0.17, "HSE06, relaxed": 0.12}, "least": {"r²SCAN": 1.52, "HSE06": 1.64, "DD-PBE0": 2.39, "HISS": 2.58, "HSE06, relaxed": 1.7}, "most": {"r²SCAN": 1.9, "HSE06": 1.94, "DD-PBE0": 2.7, "HISS": 2.94, "HSE06, relaxed": 2.05}}, "a cell's lowest formation energy at charge 0, with the Fermi level at the conduction edge, in eV": {"cells": 6, "mean": {"r²SCAN": 2.63, "HSE06": 2.4, "DD-PBE0": 2.44, "HISS": 2.78, "HSE06, relaxed": 2.4}, "standard_deviation": {"r²SCAN": 0.22, "DD-PBE0": 0.24, "HISS": 0.3, "HSE06, relaxed": 0.24}, "least": {"r²SCAN": 2.27, "HSE06": 2.01, "DD-PBE0": 2.03, "HISS": 2.29, "HSE06, relaxed": 1.98}, "most": {"r²SCAN": 2.92, "HSE06": 2.7, "DD-PBE0": 2.75, "HISS": 3.16, "HSE06, relaxed": 2.71}}, "the long-range barrier at charge +2, in eV": {"cells": 6, "mean": {"r²SCAN": 1.36, "HSE06": 1.46, "DD-PBE0": 1.48, "HISS": 1.6, "HSE06, relaxed": 1.45}, "standard_deviation": {"r²SCAN": 0.14, "HSE06": 0.17, "DD-PBE0": 0.18, "HSE06, relaxed": 0.18}, "least": {"r²SCAN": 1.14, "HSE06": 1.29, "DD-PBE0": 1.29, "HSE06, relaxed": 1.28}, "most": {"r²SCAN": 1.52, "HSE06": 1.64, "DD-PBE0": 1.66, "HISS": 1.82, "HSE06, relaxed": 1.63}}, "D's activation energy from 100 to 400 °C, in eV": {"cells": 6, "mean": {"r²SCAN": 1.3, "HSE06": 1.4, "DD-PBE0": 1.42, "HISS": 1.55, "HSE06, relaxed": 1.4}, "standard_deviation": {"r²SCAN": 0.15, "HSE06": 0.21, "DD-PBE0": 0.22, "HISS": 0.25, "HSE06, relaxed": 0.22}, "least": {"r²SCAN": 1.04, "HSE06": 1.18, "DD-PBE0": 1.21, "HSE06, relaxed": 1.18}, "most": {"r²SCAN": 1.45, "HSE06": 1.65, "DD-PBE0": 1.65, "HISS": 1.83, "HSE06, relaxed": 1.68}}, "the formation energy at charge +2 at the top of the lowest way of hops across a cell, with the Fermi level at the conduction edge, in eV": {"cells": 6, "mean": {"r²SCAN": 3.09, "HSE06": 3.3, "DD-PBE0": 4.07, "HISS": 4.37, "HSE06, relaxed": 3.36}, "standard_deviation": {"r²SCAN": 0.18, "HSE06": 0.18, "DD-PBE0": 0.18, "HISS": 0.18, "HSE06, relaxed": 0.17}, "least": {"r²SCAN": 2.86, "HSE06": 3.07, "DD-PBE0": 3.84, "HISS": 4.15, "HSE06, relaxed": 3.12}, "most": {"r²SCAN": 3.35, "HSE06": 3.53, "DD-PBE0": 4.29, "HISS": 4.6, "HSE06, relaxed": 3.57}}, "log10 of D, in cm²/s, at 100 °C": {"cells": 6, "mean": {"r²SCAN": -18.9, "HSE06": -19.9, "DD-PBE0": -20.1, "HISS": -21.8, "HSE06, relaxed": -19.8}, "standard_deviation": {"r²SCAN": 2.0, "HSE06": 2.5, "DD-PBE0": 2.5, "HISS": 3.1, "HSE06, relaxed": 2.4}}, "log10 of D, in cm²/s, at 200 °C": {"cells": 6, "mean": {"HSE06": -15.9, "DD-PBE0": -16.1, "HISS": -17.4, "HSE06, relaxed": -15.8}, "standard_deviation": {"r²SCAN": 1.6, "HSE06": 1.9, "DD-PBE0": 2.0, "HISS": 2.3, "HSE06, relaxed": 1.9}}, "log10 of D, in cm²/s, at 300 °C": {"cells": 6, "mean": {"r²SCAN": -12.8, "HSE06": -13.3, "DD-PBE0": -13.4, "HISS": -14.5, "HSE06, relaxed": -13.2}, "standard_deviation": {"r²SCAN": 1.4, "HSE06": 1.5, "DD-PBE0": 1.6, "HISS": 1.9, "HSE06, relaxed": 1.5}}, "log10 of D, in cm²/s, at 400 °C": {"cells": 6, "mean": {"r²SCAN": -11.1, "HSE06": -11.4, "DD-PBE0": -11.6, "HISS": -12.5, "HSE06, relaxed": -11.4}, "standard_deviation": {"r²SCAN": 1.2, "HSE06": 1.2, "DD-PBE0": 1.3, "HISS": 1.6, "HSE06, relaxed": 1.2}}, "log10 of D at the edge, in cm²/s, at 100 °C": {"cells": 6, "mean": {"r²SCAN": -18.9, "HSE06": -19.9, "DD-PBE0": -22.2, "HISS": -23.0, "HSE06, relaxed": -19.8}, "standard_deviation": {"r²SCAN": 2.0, "HSE06": 2.5, "DD-PBE0": 2.0, "HISS": 2.3, "HSE06, relaxed": 2.4}}, "log10 of D at the edge, in cm²/s, at 200 °C": {"cells": 6, "mean": {"HSE06": -15.9, "DD-PBE0": -17.7, "HISS": -18.3, "HSE06, relaxed": -15.8}, "standard_deviation": {"r²SCAN": 1.6, "HSE06": 1.9, "DD-PBE0": 1.5, "HISS": 1.8, "HSE06, relaxed": 1.9}}, "log10 of D at the edge, in cm²/s, at 300 °C": {"cells": 6, "mean": {"r²SCAN": -12.8, "HSE06": -13.3, "HSE06, relaxed": -13.2}, "standard_deviation": {"r²SCAN": 1.4, "HSE06": 1.5, "DD-PBE0": 1.2, "HISS": 1.4, "HSE06, relaxed": 1.5}}, "log10 of D at the edge, in cm²/s, at 400 °C": {"cells": 6, "mean": {"r²SCAN": -11.1, "HSE06": -11.4, "DD-PBE0": -12.6, "HISS": -13.1, "HSE06, relaxed": -11.4}, "standard_deviation": {"r²SCAN": 1.2, "HSE06": 1.2, "DD-PBE0": 0.9, "HISS": 1.1, "HSE06, relaxed": 1.2}}, "r²SCAN's_energy_at_charge_+2_after_a_plain_relaxation,_over_its_cell's_mean,_by_the_metals_about_the_O_eV": {"In2Ga2": "-0.45, with a standard deviation of 0.55 over 13 sites", "InZn2": "-0.25, with a standard deviation of 0.64 over 10 sites", "GaZn2": "-0.12, with a standard deviation of 0.89 over 14 sites", "In2GaZn": "-0.12, with a standard deviation of 0.70 over 50 sites", "In2Zn": "-0.09, with a standard deviation of 0.75 over 32 sites", "In2Zn2": "-0.06, with a standard deviation of 0.63 over 68 sites", "InZn3": "-0.04, with a standard deviation of 0.55 over 22 sites", "In3Zn": "0.01, with a standard deviation of 0.61 over 61 sites", "In3Ga": "0.02, with a standard deviation of 0.77 over 17 sites", "In2Ga": "0.04, with a standard deviation of 0.80 over 55 sites", "InGa2": "0.04, with a standard deviation of 0.78 over 33 sites", "In3": "0.05, with a standard deviation of 0.48 over 29 sites", "InGa2Zn": "0.05, with a standard deviation of 0.78 over 15 sites", "In4": "0.07, with a standard deviation of 0.70 over 24 sites", "InGaZn2": "0.12, with a standard deviation of 0.61 over 31 sites", "InGaZn": "0.12, with a standard deviation of 0.73 over 60 sites", "Ga2Zn": "0.38, with a standard deviation of 0.94 over 9 sites", "GaZn3": "0.40, with a standard deviation of 1.06 over 11 sites"}}